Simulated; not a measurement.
{"formula": "RbKCdH4", "space_group": "Cmcm", "property": "effective masses", "method": {"name": "r²SCAN without spin–orbit coupling or phonons, as the bare bands' conductivity masses, averaged over each edge's carriers at 300 K", "program": "The DFT code and BoltzTraP2 26.3.1", "known_error": "In our tests against HSE06 with spin–orbit coupling, r²SCAN's mean masses were 8% off for the electrons of 12 semiconductors and 13% off for the holes of nine, which were mostly too light."}, "notes": ["A carrier's mass is the harmonic mean over directions.", "The distance to the next band is the least at one k-point, among the states within 0.1 eV of the edge.", "Coordinates of k are in the reciprocal axes of the conventional cell.", "The remaining notes are on the crystal's structure and ground state.", "The gap in r²SCAN is typically 20 to 30% too narrow, by our tests."], "structure": {"cell": {"a": 6.268, "b": 10.743, "c": 8.481}, "sites": [["Rb", "4c", 0, 0.3118, 0.25], ["K", "4a", 0, 0, 0], ["Cd", "4c", 0, 0.6549, 0.25], ["H", "8f", 0, 0.2444, 0.578], ["H", "8g", 0.2379, 0.5545, 0.25]], "relaxed_in": "r²SCAN", "starting_structure": "a calculated one from the Alexandria database"}, "values": {"electron_mass_mₑ": 0.56, "electron_masses_by_direction_mₑ": {"along c": 0.42, "along b": 0.49, "along a": 1.1}, "electron_density_of_states_mass_mₑ": 0.6, "effective_density_of_conduction_states_at_300_K_per_cm3": 1.2e+19, "conduction_bottom_at": "zone-boundary point k = (0, 1, 0)", "distance_to_the_next_conduction_band_eV": 0.58, "hole_mass_mₑ": 1.0, "hole_masses_by_direction_mₑ": {"along c": 0.56, "along a": 1.3, "along b": 3.2}, "hole_density_of_states_mass_mₑ": 1.2, "effective_density_of_valence_states_at_300_K_per_cm3": 3.4e+19, "valence_top_at": "Γ", "distance_to_the_next_valence_band_eV": 0.58}, "ground_state": {"method": "r²SCAN", "program": "dft", "energy_above_hull_meV_per_atom": 17, "magnetic_order": "none"}, "run_times": {"this_property": ["r²SCAN single point with band energies (14 atoms, 45 k-points, bands at 40 k-points): 22 s on 4 vCPUs (Intel Xeon).", "r²SCAN single point with band energies, 5 runs (14 atoms, 45 k-points): from 8 s (bands at 50 k-points) to 15 s (bands at 320 k-points) on 16 vCPUs (Intel Xeon), summing to 59 s.", "BoltzTraP2, band interpolation and Boltzmann transport (14 atoms, 2 bands, 464 irreducible k-points): 9 s on 4 vCPUs (AMD EPYC).", "Together these used 18 vCPU-minutes."]}}